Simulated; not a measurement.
{"formula": "AgInI2", "space_group": "C2/m", "property": "spin–orbit splittings at the band edges", "method": {"name": "r²SCAN with spin–orbit coupling", "program": "dft", "known_error": "In our tests on 11 semiconductors with no atom heavier than tellurium, r²SCAN's split-off energies were typically 5% under the measured ones (in Carrier and Wei, arXiv:cond-mat/0403409), while its gaps are usually too narrow, and its spin splittings have had only one test against measurement (Sakano et al., arXiv:1205.3005)."}, "notes": ["The bands, and so the gap, were made self-consistent with spin–orbit coupling, with no atom moved.", "The crystal has an inversion, which with time reversal keeps every level twofold, so no band's spins are split.", "Coordinates of k are in the reciprocal axes of the conventional cell.", "The remaining notes are on the crystal's structure and ground state.", "r²SCAN+rVV10 puts Cu's and Ag's filled d levels too high, so such a compound's gap is typically 1 to 2 eV too narrow, and can close."], "structure": {"cell": {"a": 16.354, "b": 4.685, "c": 8.879, "beta": 119.96}, "sites": [["Ag", "4i", 0.0985, 0, 0.1314], ["In", "4i", 0.3888, 0, 0.4849], ["I", "4i", 0.0417, 0, 0.7696], ["I", "4i", 0.2889, 0, 0.7316]], "relaxed_in": "r²SCAN+rVV10", "starting_structure": "a calculated one from the Alexandria database"}, "values": {"r²SCAN_gap_without_the_coupling_eV": 1.93, "r²SCAN_gap_with_the_coupling_eV": 1.86, "valence_top_at": "zone-boundary point k = (1, 0, 0)", "conduction_bottom_at": "zone-boundary point k = (1, 0, 0)", "valence_spin_splitting_meV": 0, "valence_spin_splitting_coefficient_α_eV_Å": 0, "conduction_spin_splitting_meV": 0, "conduction_spin_splitting_coefficient_α_eV_Å": 0}, "ground_state": {"method": "r²SCAN+rVV10", "program": "dft", "energy_above_hull_meV_per_atom": 84, "magnetic_order": "none"}, "notes_on_the_results": {"notes": ["Without the coupling, neither edge is a threefold level that lies clear of the other bands, so no split-off energy is given."]}, "run_times": {"this_property": ["r²SCAN single point, 2 runs (8 atoms): 9 s (36 k-points) and 21 s (135 k-points) on 4 vCPUs (Intel Xeon).", "r²SCAN single point with band energies (8 atoms, 36 k-points, bands at 90 k-points): 10 s on 16 vCPUs (Intel Xeon).", "r²SCAN single point with band energies (8 atoms, 36 k-points, bands at 18 k-points): 6 s on 4 vCPUs (AMD EPYC).", "r²SCAN+SOC single point with band energies (8 atoms, 36 k-points, with a search for the band edges over many further k-points): 21 s on 16 vCPUs (Intel Xeon).", "Together these used 11 vCPU-minutes."]}}